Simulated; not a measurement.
{"formula": "PbFePuO5", "space_group": "C2/c", "property": "Bader charges", "method": {"name": "r²SCAN+U (U = 2.5 eV on Fe and 1 eV on Pu), with Bader's analysis of the density", "program": "our DFT code", "known_error": "In our tests on over 100 crystals, our DFT code's and VASP's mean charges of an element differed by 0.01 e in the median, and by about 0.3 e at most, in perchlorates, where our DFT code's match a calculation with all the electrons."}, "notes": ["Sites are numbered by element in the order of the structure's list, and are given only where an element's atoms differ by 0.05 e or more.", "A Bader charge is not an oxidation state: in a salt it's usually smaller, and in an alloy it also counts how the atoms share the space.", "Our own script averages the atoms' charges, and gives any maximum of the density on a bond between two like atoms of a non-metal or metalloid to those atoms.", "The values leave out spin–orbit coupling.", "The remaining notes are on the crystal's structure and ground state.", "In our tests on oxides, the gap in r²SCAN with a U missed measured ones by 0.5 eV on average, and was about as often too wide as too narrow.", "r²SCAN+U can choose the wrong magnetic order, or give one to a crystal that really has none."], "caution": "The crystal's structure or ground state is in some doubt; see the notes after the results.", "structure": {"cell": {"a": 7.15, "b": 9.71, "c": 7.867, "beta": 114.24}, "sites": [["Pb", "4e", 0, 0.3278, 0.25], ["Fe", "4e", 0, 0.6847, 0.25], ["Pu", "4a", 0, 0, 0], ["O", "4e", 0, 0.0813, 0.25], ["O", "8f", 0.1066, 0.205, 0.6131], ["O", "8f", 0.1924, 0.4377, 0.9142]], "relaxed_in": "r²SCAN+U (U = 2.5 eV on Fe and 1 eV on Pu)", "starting_structure": "a calculated one from the Alexandria database"}, "values": {"mean_charges_e": {"Pb": 1.47, "Fe": 1.83, "Pu": 2.64, "O": -1.19}, "charges_of_unlike_sites_e": {"O1": -1.15, "O2": -1.22, "O3": -1.18}, "mean_basin_volumes_Å3": {"Pb": 22.6, "Fe": 9.9, "Pu": 14.7, "O": 15.5}}, "ground_state": {"method": "r²SCAN+U", "program": "our DFT code", "energy_above_hull_meV_per_atom": 133, "magnetic_order": "antiferromagnetic"}, "notes_on_the_results": {"notes": ["The remaining notes are on the crystal's structure and ground state.", "The ground state's moments on plutonium are the spins alone, without the orbital moments that spin–orbit coupling brings. The real moments on plutonium, and their order, may be quite different, or they may vanish."]}, "run_times": {"this_property": ["Our DFT code, r²SCAN+U single point with Bader charges (32 atoms, 80 k-points, spin-polarised): 55 s on 16 vCPUs (AMD EPYC)."]}}